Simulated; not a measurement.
{"formula": "CdAsP", "space_group": "I2_12_12_1", "property": "second-order optical susceptibility", "method": {"name": "r²SCAN perturbation theory to third order, for the electrons at low frequency with the ions held", "program": "The DFT code, with our own scripts for the figures over directions", "known_error": "In our tests on CdTe, ZnGeP₂, GaAs and ZnO, whose gaps in r²SCAN are under 1.5 eV, the largest entries were 1.2, 1.2, 1.35 and 3.2 times those measured with infrared light (ZnO's by Zu et al., arXiv:2304.14532), and a smaller entry was far rougher."}, "notes": ["The response has local fields but no excitons, and keeps r²SCAN's own gap, which is about 1.0 eV on its k-mesh, though a mesh can miss the band edges.", "d is half of χ⁽²⁾, in Voigt's notation with x, y and z along a, b and c. Symmetry, and Kleinman's at low frequency, gives the entries that aren't listed, and all change sign in the inverted crystal.", "A powder's d is Kurtz and Perry's root mean square over orientations, which ignores phase matching. The largest d is a size, without its sign."], "values": {"powder_d_pm_per_V": 4.19, "largest_d_with_pump_and_harmonic_polarised_alike_pm_per_V": 5.72, "light_polarised_for_that_d": "at θ = 55° from z and φ = 45° from x", "d_pm_per_V": {"d14": -4.95}, "refractive_indices_for_light_polarised": {"along a": 3.528, "along b": 3.103, "along c": 3.306}, "miller_ratio_pm_per_V": 0.004}, "structure": {"cell": {"a": 4.594, "b": 7.627, "c": 8.175}, "sites": [["Cd", "4a", 0.1351, 0, 0.25], ["As", "4b", 0.25, 0.5579, 0], ["P", "4c", 0, 0.25, 0.6711]], "relaxed_in": "r²SCAN", "starting_structure": "a calculated one from the Materials Project"}, "ground_state": {"method": "r²SCAN", "program": "dft", "energy_above_hull_meV_per_atom": 30, "magnetic_order": "none"}, "notes_on_the_results": {"notes": ["Miller's ratio is the powder's d over the cube of the mean linear susceptibility. The run bounds its own numerical error at 0.02 pm/V in an entry of d.", "The remaining notes are on the crystal's structure and ground state.", "At its size, the gap in r²SCAN is typically 20 to 40% too narrow, by our tests, and can be under half the real one."]}, "run_times": {"this_property": ["r²SCAN DFPT Raman tensors and χ⁽²⁾ with their ground state (6 atoms, 5×5×5 k-mesh, 12×12×12 k-mesh for the density and further k-points of its own for the field's response): 5.8 min on 16 vCPUs (AMD EPYC)."]}}